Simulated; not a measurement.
{"formula": "SrPd5Sn2", "space_group": "Immm", "property": "electric field gradients and quadrupole couplings", "method": {"name": "r²SCAN", "program": "our DFT code", "known_error": "In our tests on 74 crystals, 83 quadrupole couplings of various elements lay typically 10% from the measured ones, and within 25% four times in five, though small ones can be far off."}, "notes": ["The gradients are for atoms at rest. Vzz is the tensor's principal value of largest size. A coupling is the size of eQVzz/h, for the isotope's tabulated quadrupole moment Q (Stone, IAEA, INDC(NDS)-0833, 2021). A site's number counts its element's sites in the structure's order.", "Spin–orbit coupling is left out, which can move the gradients at and beside Sn. In our tests it moved some heavy elements' by next to nothing, and Bi's in Bi₂Se₃ by over half."], "caution": "Some of these results are doubtful; see the notes after them.", "structure": {"cell": {"a": 4.072, "b": 7.296, "c": 10.777}, "sites": [["Sr", "2a", 0, 0, 0], ["Pd", "2d", 0.5, 0, 0.5], ["Pd", "8l", 0, 0.192, 0.3653], ["Sn", "4j", 0.5, 0, 0.2572]], "relaxed_in": "r²SCAN", "starting_structure": "a calculated one from the Alexandria database"}, "values": {"sites": {"Sr": {"Vzz_1e21_V_per_m2": -3.53, "asymmetry": 0.87, "isotope": "87Sr", "quadrupole_coupling_size_MHz": 26.0, "highest_NQR_line_MHz": 4.06}, "Pd1": {"Vzz_1e21_V_per_m2": -2.12, "asymmetry": 0.05, "Vzz_axis": "along a", "isotope": "105Pd", "quadrupole_coupling_size_MHz": 33.9, "highest_NQR_line_MHz": 10.2}, "Pd2": {"Vzz_1e21_V_per_m2": -3.03, "asymmetry": 0.13, "Vzz_axis": "towards a neighbouring Sn", "isotope": "105Pd", "quadrupole_coupling_size_MHz": 48.3, "highest_NQR_line_MHz": 14.4}, "Sn": {"Vzz_1e21_V_per_m2": 12.8, "asymmetry": 0.44}}}, "ground_state": {"method": "r²SCAN", "program": "our DFT code", "energy_above_hull_meV_per_atom": 84, "magnetic_order": "none"}, "notes_on_the_results": {"notes": ["By Löwdin's projections, Pd1's d orbitals hold 9.37 electrons, and dxy + dx²−y² − (dxz + dyz)/2 − dz² is +0.01, with z along the axis of Vzz; Pd2's d orbitals hold 9.39 electrons, and dxy + dx²−y² − (dxz + dyz)/2 − dz² is +0.06, with z along the axis of Vzz. These counts move charge from anions to cations, so they compare only between sites with like neighbours, and to about 0.03 electron. A positive imbalance makes Vzz more positive, but uneven p orbitals, which aren't counted, often outweigh it.", "The gradient at Pd1 and Pd2 is what is left of large parts that cancel. In our repeats of gradients over 0.3 × 10²¹ V/m² that passed our other checks, our DFT code's and VASP's sizes differed by over a quarter at 3 of 36 sites of Pd and 12 of 55 of Pt.", "At Sr and Sn, a coarser mesh of k-points may change the gradient by up to a quarter, or by 0.04 × 10²¹ V/m² where it is small.", "Where the asymmetry is near 1, Vzz's sign and axis say little."]}, "run_times": {"this_property": ["Our DFT code, r²SCAN single point with electric field gradients, 2 runs (8 atoms): 14 s (1,296 k-points) and 16 s (2,400 k-points) on 16 vCPUs (AMD EPYC).", "Our DFT code, r²SCAN single point (8 atoms, 540 k-points): 54 s on 4 vCPUs (Intel Xeon).", "Together these used 12 vCPU-minutes."]}}